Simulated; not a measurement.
{"formula": "Ti2ON", "space_group": "P4/mmm", "property": "vacancy", "of": {"defect": "O vacancy", "charge": 0}, "method": {"name": "r²SCAN supercell, relaxed in a fixed cell", "program": "dft", "known_error": "In 25 pure metals the vacancy's energy was 0.3 eV from the measured one on average and up to 1.1 eV off, and O's in twelve oxides 0.8 eV and up to 1.9; no alloy or metallic compound was checked, and of magnetic compounds only two oxides, whose O vacancies were 0.3 and 0.9 eV too high."}, "caution": "The crystal's structure or ground state is in some doubt; see the notes after the results.", "values": {"formation_energy_with_its_atom_put_in_its_element_eV": null, "element_as": null, "change_of_net_moment_muB": null}, "structure": {"cell": {"a": 3, "c": 4.247}, "sites": [["Ti", "1a", 0, 0, 0], ["Ti", "1d", 0.5, 0.5, 0.5], ["O", "1b", 0, 0, 0.5], ["N", "1c", 0.5, 0.5, 0]], "relaxed_in": "r²SCAN", "starting_structure": "an ordered model of a disordered alloy, made by putting other elements into a structure from the Materials Project or the Crystallography Open Database and relaxing it with the learned potential PET-OMat"}, "ground_state": {"method": "r²SCAN", "program": "dft", "energy_above_hull_meV_per_atom": 130, "magnetic_order": "antiferromagnetic", "kind_of_order_is_decided_in_this_method": false}, "notes_on_the_results": {"notes": ["Its energy isn't settled. The crystal itself has a lower form, into which the defect lets it relax. With the atom put back, the supercell of 96 atoms relaxes to 4 meV per atom under the crystal, or 0.38 eV in all. There Ti has moved furthest, by 0.14 Å, and to within 0.1 Å the space group is Pmmm. In a metal, so small a gain may come from the sampling of k-points. It changes the moments of atoms over 5.2 Å away by up to 0.3 μB, so the supercell has left the crystal's magnetic state. In a supercell of 96 atoms that repeats every 10.4 Å, the calculation gave 3.83 eV for the vacancy, against O₂ molecules. The vacancy is set against the supercell relaxed without it, which lies 0.38 eV under the undistorted crystal. A lone vacancy's energy in this crystal may be very different, so nothing here counts as a value. A learned potential (PET-OMat) finds the crystal itself ready to distort, as DFT does, so DFT started from the undistorted crystal. Other minima weren't looked for, and one may be lower.", "The remaining notes are on the crystal's structure and ground state.", "The magnetic order is undecided, since the lowest states are too close to rank with confidence. Only some starts reach its moments, and DFT often gives such a metal moments that the real one lacks, so this one's may not be real."]}, "run_times": {"this_property": ["The learned potential PET-OMat, relaxations of a supercell with a vacancy (95 atoms, 1 defect position): 28 s on 16 vCPUs (Intel Xeon).", "r²SCAN relaxation in a fixed cell, 4 runs (3×3×3 k-mesh, spin-polarised): from 5.3 min (96 atoms, 6 steps) to 12 min (95 atoms, 10 steps) on 16 vCPUs (AMD EPYC), summing to 34 min.", "r²SCAN single point, 3 runs: from 16 s (8 atoms, 2,304 k-points, spin-polarised) to 2.5 min (95 atoms, 192 k-points) on 16 vCPUs (AMD EPYC), summing to 4.7 min.", "r²SCAN single point, 2 runs (8 atoms, 324 k-points, spin-polarised): 10 to 15 s each on 4 vCPUs (AMD EPYC).", "Together these used 11 vCPU-hours.", "Its runs, timed or not, include those on the perfect crystal, but not any shared ones behind its element's energy."]}}